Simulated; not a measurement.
{"formula": "ZnRhF5", "space_group": "C2/c", "property": "point defect", "of": {"defect": "In on Zn's site"}, "method": {"name": "DD-RSH-CAM supercell at one k-point, with the atoms held where r²SCAN left them after a search in PBEsol, and corrected for its size", "program": "VASP 6.6.1, with our DFT code for the band gap and the permittivities, and pydefect 0.10.1 for the correction", "known_error": "Seventeen donors' levels were 0.19 eV from measured ones on average, but the six deeper than 0.1 eV were 0.4 off and the worst 1.7."}, "notes": ["Charges from +1 to −1 were calculated, in a supercell of 70 atoms whose images lie 9.7 Å apart. There, at one mean-value k-point, away from Γ, VASP relaxed ten defect structures with PBEsol, and then, with r²SCAN, the best at each charge that the defect held. A relaxation stops, often at its first step in the second functional, once it is predicted to gain under 4 meV more in the first or 8 meV in the second, and that gain is counted. One that runs out of steps may have up to 50 meV left. The size correction (after Kumagai and Oba) uses a static permittivity of 5.1 to 12.5 by axis.", "VASP then ran DD-RSH-CAM on three of the defect's structures and on the perfect cell, with the atoms held. Those are the states that were stable in r²SCAN or might become so, and the hybrid hasn't tested any other charge. The valence-band top is the perfect cell's highest level, moved by r²SCAN's step from its k-point to the true top, and the gap of 6.6 eV is DD-RSH-CAM's by our DFT code. DD-RSH-CAM's share of exact exchange falls from 100% at short range to 31% at long range, which is the inverse of the crystal's electronic permittivity, and is half way between at 0.4 Å. Where a band edge is made of d levels whose shell isn't full, DD-RSH-CAM's gap can be far too wide: by 1 to 3 eV in the monoxides from MnO to NiO (Liu et al., 2020, J. Phys.: Condens. Matter 32, 015502). In our tests it is 0.7 eV too wide in TiO₂, whose shell is empty, and in LiCoO₂, whose cobalt has no moment, it is 6.5 eV where HSE06 gives 4.2.", "Only the nearest neighbours are listed, so longer bonds may be left out.", "The remaining notes are on the crystal's structure and ground state.", "In our tests on compounds of Rh, Ir, Pd, Pt or Au with oxygen or a halogen, the gap in r²SCAN was typically 30 to 50% narrower than HSE06's, which may itself be too wide."], "caution": "Some of these results are doubtful; see the notes after them.", "structure": {"cell": {"a": 8.333, "b": 6.293, "c": 7.351, "beta": 114.21}, "sites": [["Zn", "4e", 0, 0.4811, 0.25], ["Rh", "4a", 0, 0, 0], ["F", "4e", 0, 0.1179, 0.25], ["F", "8f", -0.035, 0.3059, 0.5337], ["F", "8f", 0.2482, 0.5662, 0.8546]], "relaxed_in": "r²SCAN", "starting_structure": "a calculated one from the Alexandria database"}, "values": {"host_band_gap_eV": 6.64, "stable_charges": [1, 0], "further_charges_may_be_stable": true, "transition_levels": [{"charges": "+1/0", "above_valence_band_eV": 4.48, "below_conduction_band_eV": 2.16}]}, "ground_state": {"method": "r²SCAN", "program": "our DFT code", "energy_above_hull_meV_per_atom": 71, "magnetic_order": "none"}, "notes_on_the_results": {"notes": ["As the Fermi level rises through the gap, the defect's charge goes from +1 to 0. (+1/0) lies 4.48 eV above the valence-band top and 2.16 eV below the conduction-band bottom. No negative state was found to be stable in the gap (but no starting structure put a second electron into the first one's distortion).", "Counting from the valence-band top, the study from r²SCAN's energies, in HSE06's gap of 3.2 eV, has (+1/0) at 2.00 eV. That puts (+1/0) 1.23 eV below HSE06's conduction-band bottom. That study's energy at a charge of 0 isn't plain r²SCAN's, whose self-interaction tends to spread a carrier. The trapped electron's energy is taken from its orbital, as calculated in the same structure without that carrier.", "At a charge of +1, it has 7 F at 2.03 to 2.32 Å, where Zn had 7 F at 1.91 to 2.48 Å. At a charge of 0, with one unpaired electron and 87% of the atoms' spin on one Rh, it has 7 F at 2.04 to 2.40 Å, where Zn had 6 F at 1.91 to 2.48 Å.", "At a charge of 0, DD-RSH-CAM leaves a force of 1.8 eV/Å, net of any in the perfect cell, on an atom, so that state might gain up to some tenths of an eV by relaxing. With self-interaction taken out, the study in r²SCAN traps an electron 1.23 eV from the conduction-band bottom, at a charge of 0. Methods can differ by half an eV or more on such a carrier, even on one structure.", "At a charge of −1 the extra electrons spread widely from each of the search's usual starting structures that settled in PBEsol, whose conduction band lies too low. So four distorted starting structures were relaxed again at a k-point where that band lies 0.23 eV higher. None gave a settled structure with those electrons localised in the gap. A DX centre isn't ruled out.", "The remaining notes are on the crystal's structure and ground state.", "The crystal's relaxation moved far from the starting structure."]}, "run_times": {"this_property": ["Our DFT code, r²SCAN DFPT permittivity and Born charges with their ground state (14 atoms, 147 k-points, further k-points of its own for the field's response): 83 s on 16 vCPUs (Intel Xeon).", "Our DFT code, RPA@r²SCAN dielectric matrix at one q-point with its ground state (14 atoms, 4 k-points, 733 empty bands, 150 eV screening cutoff): 16 s on 16 vCPUs (Intel Xeon).", "Our DFT code, DD-RSH-CAM single point (14 atoms, 98 k-points): 47 s on 16 vCPUs (AMD EPYC).", "Our DFT code, DD-RSH-CAM's screened stand-in single point with band energies (14 atoms, 98 k-points, bands at 2 k-points): 2.8 min on 16 vCPUs (Intel Xeon).", "Our DFT code, r²SCAN single point (14 atoms, 63 k-points): 5 s on 4 vCPUs (AMD EPYC).", "Our DFT code, HSE06 single point with band energies (14 atoms, 98 k-points, bands at 2 k-points): 72 s on 16 vCPUs (Intel Xeon).", "Our DFT code, r²SCAN single point with band energies (14 atoms, 128 k-points, bands at 4 k-points): 7 s on 4 vCPUs (AMD EPYC).", "Our DFT code, r²SCAN DFPT Γ-point phonons, permittivity and Born charges with their ground state (14 atoms, 147 k-points, further k-points of its own for the field's response): 86 s on 16 vCPUs (Intel Xeon).", "pydefect, finite-size charge corrections, 20 runs: 2 to 4 s each on 4 vCPUs, summing to 48 s.", "Its runs, timed or not, include those on the perfect crystal, and the semilocal search for the defect's structures."]}}